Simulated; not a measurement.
{"film": "amorphous Ga–Zn oxide (Ga:Zn = 2:1)", "defect": "one N in place of an O", "series": "N atoms in place of O in amorphous Ga–Zn oxide (Ga:Zn = 2:1), from site to site", "method": "Plane-wave PAW DFT in our DFT code, at the one k-point (¼, ¼, ¼) and at the film's own fixed lattice. r²SCAN found the structures, with the middle of a smooth cutoff at 330 eV in the searches and then at 540 eV. HSE06, DD-PBE0 and HISS are single points at those structures, at 510 eV. DD-PBE0 has 1/ε∞ = 0.313 of exact exchange, by the film's calculated ε∞, and HISS is a double range-separated hybrid. An even number of electrons was relaxed without spin, and then tested for a lower magnetic state in r²SCAN, but not in the hybrids. \"HSE06, relaxed\" is no single point, but has each structure converged again in HSE06. At each charge DFT relaxed starting structures about the site. Where a first round of those gave a form of the wanted sort, with an even number of electrons, a learned potential proposed more. The lowest form of that sort was taken, which needn't be the lowest in the cell. Where hops were searched, it then settled, step by step, into any lower minimum that it reaches with its charge kept, either over less than 0.2 eV or, if that minimum is no hop away, by a way no higher than its lowest hop. The film wasn't annealed about it. At −1 it's the ion N³⁻ at the chosen O's site, or within 2.5 Å of it. At 0 that N has one hole, and at +1 it's bonded to a neighbouring O, wherever the two then lie. A lone N with two holes, or one that is bonded to several O, wasn't searched. A single hole counts as trapped if two atoms have at least 0.45 of its spin in r²SCAN, by Hirshfeld's moments. r²SCAN tends to spread a hole, and to distort the film too little about it. It may find none where a hybrid would, and the hybrids' single points may bind one too weakly. That, or a missed form, would make the correlation energy U too low. A formation energy has the Fermi level at the same method's conduction edge, counts N from ½N₂ and O from ½O₂ at rest, and has Kumagai and Oba's correction for a charge's images. A level (q/q′) is the Fermi level at which those charges' lowest forms tie. Unless they say otherwise, levels are counted from the same method's conduction edge in the perfect cell, with its atoms at rest, so a positive one is in the band. The valence edge is that cell's highest filled level, and a level under it means that the holes would rather be in the band. Two charges' forms may lie at different places, and what is calculated from both then includes the energy of that move. The edges are from a 2×2×2 mesh through Γ. Electrons that spread over more than a quarter of the atoms are the band's, and give no value. Atoms' charges and spins, lengths and harmonic wavenumbers are r²SCAN's, the last with all but the defect's own atoms held. A free energy adds the ideal gases, those atoms' modes and an O₂'s spin states, less the chosen O's three modes for each O of the film that those atoms include or replace, and no other change in the film's vibrations or edges. To see whether the glass itself had relaxed, each of r²SCAN's forms was undone and relaxed, which can miss a gain. A form one hop away wasn't, and may include one. It's the end of a hop that was recorded, and others may end lower. In, Ga and Zn count as bonded to O, F or N within 2.65, 2.35 and 2.5 Å, and to Cl within 0.35 more. Two anions are bonded within 2.1 Å, or 2.3 with Cl. A metal's count of O leaves out an added O₂. Its bond to O is broken or made if it passes that length by 0.15 Å on both sides. Coordinates are in Å from the middle of the defect's anions, or from the O that has most of a lone hole, as are a form's distances to the chosen site and to other forms. The film's change leaves out any atom that is added or taken out, with its bonds.", "film's_making": "The film is modelled by 8 cubic, periodic and stoichiometric cells of 168 atoms, with no surface and no hydrogen of their own. A learned potential cooled each from a melt, at 10 K/ps from 1,900 to 700 K, at no pressure. r²SCAN relaxed the cells to zero pressure, though a cube keeps a shear stress of about 1 GPa, and aged them: it put a vacancy (neutral, and +2) or a proton at each O, or a hydride beside each metal atom, relaxed, undid that and relaxed again, and kept any form that was over 0.04 eV lower with no O–O or metal–metal bond. A wider search can still find lower ones. A sputtered or ALD film isn't made so, and its structure may differ.", "known_errors": "At 30 sites of ten such defects in three compositions, r²SCAN's search was repeated with up to twice the starts and other random shakes. Of their 55 forms, 51 kept their energy within 0.05 eV. The other four differed by 0.3 to 0.5 eV (20 to 35% of r²SCAN's mean gap), two each way, so a search can miss a lower form. In cells four times as large, relaxed again in r²SCAN at the lower cutoff and with no new search, 55 formation energies moved by 0.13 eV, and 39 levels by 0.12 (root mean squares; both about 9% of that gap). Those of charged added O, of two holes and of two trapped electrons moved by up to 0.5. At the same structures, 16 r²SCAN levels differed in VASP by 0.04 eV, and 47 formation energies by 0.08 (root mean squares; 3 and 6% of that gap). From each method's conduction edge, 27 two-electron levels of added O, and of N, F or Cl in an O's place, lay on average 0.60 eV higher in r²SCAN than in the RPA with G₀W₀'s edge, and 0.42 higher in HSE06 (20 and 14% of G₀W₀'s gap). DD-PBE0's and HISS's differed from the RPA's by 2 and 4% of it (root mean squares).", "lab_check": "No energy or level of this defect in an amorphous film was compared with a measurement, so those and their trends with composition are unchecked. In crystals, the enthalpies of making Zn₃N₂, GaN and InN from their metals' oxides and N₂, with O₂ given off, were compared with measured ones, at 298 K and with r²SCAN's harmonic modes. HSE06's were 8% too low (0.39 eV for each N; a root mean square), which misses our bar of 0.2 eV, DD-PBE0's 8%, r²SCAN's 6% and HISS's 3%. HSE06's changes between metals were off by 22% of the measured changes, within our bar of 50%. In crystalline ZnO, the (0/−1) level's depth under the conduction edge was compared with a measured optical threshold. HSE06's was 45% too shallow (0.95 eV), which misses our bar of 0.3 eV, r²SCAN's 72%, DD-PBE0's 30% and HISS's 27%, though a threshold can overstate a level's depth. There HSE06 puts most of the neutral form's hole on N, as is observed. The level's change between oxides is unchecked. HSE06's gap of amorphous InGaZnO₄ is 21% under measured ones, and DD-PBE0's and HISS's are 8 to 9% over.", "cell": {"atoms": "Ga48 Zn24 O96", "side_Å": 12.79, "film's_density_g/cm³": 5.08}, "site": "cell 5, site 164 (Ga2Zn), an O that was chosen at random, apart from its cell's others", "that_O_in_the_perfect_film": {"its_metals_(and_how_many_O_each_has)": "Ga at 1.82 Å (4 O), Ga at 1.84 Å (4 O), Zn at 1.95 Å (5 O)", "Bader_charge_e": -1.32, "electron's_potential_energy_over_the_mean_at_O_eV": -0.01, "atoms_within_3.5_Å_of_it_xyz": "O 0.00 0.00 0.00; Ga -0.65 1.52 -0.77; Ga 1.50 -0.98 0.39; Zn -1.31 -1.38 0.46; O 0.47 -2.52 0.56; O 2.18 0.27 1.62; O 0.42 2.87 -0.22; O -2.67 -0.64 -1.03; O -0.14 -1.69 -2.41; O -1.01 1.16 -2.53; Zn 1.23 2.25 1.49; O -2.28 2.00 -0.01; O -2.45 0.00 1.87; Ga -1.62 -0.60 -2.57; O 0.18 1.29 2.99; O 3.06 -1.65 -0.38"}, "cell's_gap_eV": {"r²SCAN": 2.04, "HSE06": 3.27, "DD-PBE0": 4.62, "HISS": 4.23, "HSE06, relaxed": 3.29}, "calculated_static_permittivity_in_the_correction": 10.4, "charges": [{"charge": "+1", "starting_structures": "33, of which 4 shared their charge with a band, or had no bond to hold it", "it_is": "N bonded to an O", "bonds": ["O–N at 1.524 Å"], "its_anions": [{"atom": "O", "its_metals_(and_how_many_O_each_has)": "Ga at 1.91 Å (4 O), Zn at 2.16 Å (4 O)", "Bader_charge_e": -0.87}, {"atom": "N", "its_metals_(and_how_many_O_each_has)": "Ga at 1.92 Å (3 O), Ga at 1.93 Å (3 O), Zn at 1.99 Å (4 O)", "Bader_charge_e": -0.94}], "from_the_chosen_site_Å": 1.38, "film's_change": {"furthest_move": "Ga by 0.84 Å", "move_over_0.5_Å": "1 Ga and 1 O", "bonds_broken": "1 Ga–O", "bonds_made": "1 Ga–O"}, "atoms_within_3.5_Å_xyz": "O -0.11 -0.45 -0.60; N 0.11 0.45 0.60; Zn -1.18 -0.57 1.72; Ga -1.69 0.29 -1.38; Ga 1.66 -0.28 1.47; Ga -0.53 2.24 0.30; Zn 0.27 -2.51 -0.10; O 0.66 -1.82 1.78; O -1.09 2.04 -1.44; O -2.76 0.18 0.10; O 1.75 -2.59 -1.45; O 3.25 -0.90 0.74", "its_own_atoms'_wavenumbers_cm⁻¹": [800, 784, 540, 480, 319, 275], "highest_filled_Kohn–Sham_level,_where_it's_over_the_valence_edge_and_lies_at_the_defect,_from_the_conduction_edge_eV": {"DD-PBE0": -4.46, "HSE06, relaxed": -3.07}, "formation_energy_eV": {"r²SCAN": 5.88, "HSE06": 6.1, "DD-PBE0": 6.77, "HISS": 6.87, "HSE06, relaxed": 6.11}, "of_which_the_images'_correction_in_r²SCAN_eV": 0.12, "to_add_for_a_free_energy_eV": {"against": "1 bar of N₂ and 0.2 bar of O₂", "100 °C": -0.05}}, {"charge": "0", "starting_structures": "7, of which 1 shared their charge with a band, or had no bond to hold it", "its_anions": [{"atom": "N", "its_metals_(and_how_many_O_each_has)": "Ga at 1.87 Å (3 O), Ga at 1.88 Å (3 O), Zn at 1.93 Å (4 O)", "Bader_charge_e": -1.17, "spin": 0.76}], "atoms_with_at_least_0.1_of_the_hole's_spin": [{"atom": "N", "its_metals_(and_how_many_O_each_has)": "Ga at 1.87 Å (3 O), Ga at 1.88 Å (3 O), Zn at 1.93 Å (4 O)", "Bader_charge_e": -1.17, "spin": 0.76, "is_the_defect's_own_atom": true}], "from_the_chosen_site_Å": 0.11, "film's_change": {"furthest_move": "O by 0.11 Å"}, "atoms_within_3.5_Å_xyz": "N 0.00 0.00 0.00; Ga -0.67 1.60 -0.71; Ga 1.54 -0.99 0.45; Zn -1.31 -1.31 0.54; O 0.53 -2.55 0.64; O 2.17 0.29 1.71; O -0.17 -1.60 -2.29; O -1.07 1.24 -2.47; O -2.74 -0.57 -0.98; O 0.40 2.96 -0.15; Ga -1.67 -0.53 -2.50; Zn 1.22 2.32 1.56; O -2.30 2.07 0.06; O -2.50 0.08 1.95; O 0.15 1.32 3.00", "formation_energy_eV": {"r²SCAN": 4.49, "HSE06": 4.6, "DD-PBE0": 4.62, "HISS": 4.68, "HSE06, relaxed": 4.6}}, {"charge": "−1", "starting_structures": "24", "it_is": "a nitride ion", "its_anions": [{"atom": "N", "its_metals_(and_how_many_O_each_has)": "Ga at 1.81 Å (3 O), Ga at 1.82 Å (3 O), Zn at 1.88 Å (4 O)", "Bader_charge_e": -1.6}], "from_the_chosen_site_Å": 0.17, "film's_change": {"furthest_move": "Zn by 0.20 Å"}, "atoms_within_3.5_Å_xyz": "N 0.00 0.00 0.00; Ga -0.63 1.43 -0.92; Ga 1.48 -1.04 0.21; Zn -1.25 -1.36 0.34; Zn 1.16 2.03 1.24; O 2.23 0.16 1.56; O 0.58 -2.69 0.39; O 0.41 2.87 -0.43; O -2.31 1.99 -0.22; O -1.05 1.12 -2.70; O -2.78 -0.66 -1.25; O -0.17 -1.75 -2.58; O -2.58 0.05 1.76; O 0.18 1.25 2.91; Ga -1.63 -0.64 -2.71; Ga -3.45 0.53 0.07", "its_own_atoms'_wavenumbers_cm⁻¹": [902, 602, 266], "highest_filled_Kohn–Sham_level,_where_it's_over_the_valence_edge_and_lies_at_the_defect,_from_the_conduction_edge_eV": {"r²SCAN": -0.85, "HSE06": -1.79, "DD-PBE0": -3.05, "HISS": -2.59, "HSE06, relaxed": -2.03}, "formation_energy_eV": {"r²SCAN": 3.8, "HSE06": 3.55, "DD-PBE0": 3.05, "HISS": 3.34, "HSE06, relaxed": 3.51}, "of_which_the_images'_correction_in_r²SCAN_eV": 0.15, "to_add_for_a_free_energy_eV": {"against": "1 bar of N₂ and 0.2 bar of O₂", "100 °C": -0.05}}], "between_the_charges'_forms_in_r²SCAN_Å": {"+1 and 0": 1.3, "+1 and −1": 1.5, "0 and −1": 0.3}, "levels_from_the_conduction_edge_eV": {"(+1/−1)": {"r²SCAN": -1.04, "HSE06": -1.28, "DD-PBE0": -1.86, "HISS": -1.77, "HSE06, relaxed": -1.3}, "(+1/0)": {"r²SCAN": -1.39, "HSE06": -1.5, "DD-PBE0": -2.15, "HISS": -2.19, "HSE06, relaxed": -1.51}, "(0/−1)": {"r²SCAN": -0.69, "HSE06": -1.06, "DD-PBE0": -1.58, "HISS": -1.35, "HSE06, relaxed": -1.08}}, "those_levels_over_the_valence_edge_eV": {"(+1/−1)": {"r²SCAN": 1.0, "HSE06": 1.99, "DD-PBE0": 2.76, "HISS": 2.47, "HSE06, relaxed": 2.0}, "(+1/0)": {"r²SCAN": 0.65, "HSE06": 1.77, "DD-PBE0": 2.47, "HISS": 2.05, "HSE06, relaxed": 1.78}, "(0/−1)": {"r²SCAN": 1.35, "HSE06": 2.21, "DD-PBE0": 3.04, "HISS": 2.89, "HSE06, relaxed": 2.21}}, "correlation_energy_U,_the_second_electron's_level_less_the_first's_eV": {"r²SCAN": 0.7, "HSE06": 0.45, "DD-PBE0": 0.57, "HISS": 0.84, "HSE06, relaxed": 0.43}, "stablest_of_these_charges_at_the_conduction_edge,_before_any_hop": {"r²SCAN": "−1", "HSE06": "−1", "DD-PBE0": "−1", "HISS": "−1", "HSE06, relaxed": "−1"}, "those_methods_agree_on_it": true, "formation_energy_of_this_site's_bare_vacancy,_before_any_settling_elsewhere,_by_charge_eV": {"+2": {"r²SCAN": 4.59, "HSE06": 4.9, "DD-PBE0": 6.06, "HISS": 5.87, "HSE06, relaxed": 4.93}, "0": {"r²SCAN": 3.9, "HSE06": 3.73, "DD-PBE0": 3.89, "HISS": 4.21, "HSE06, relaxed": 3.73}}, "energy_of_filling_it_from_½N₂,_with_electrons_at_the_conduction_edge_eV": {"from charge 0 to −1": {"r²SCAN": -0.1, "HSE06": -0.19, "DD-PBE0": -0.84, "HISS": -0.87, "HSE06, relaxed": -0.22}, "from charge +2 to −1": {"r²SCAN": -0.79, "HSE06": -1.35, "DD-PBE0": -3.01, "HISS": -2.53, "HSE06, relaxed": -1.42}}, "note_on_the_runs": "A run of rough relaxations has up to four, with the time of all and the steps of the longest.", "run_times": ["rough r²SCAN relaxations of a search, in our DFT code, 27 runs (168 atoms): 62 to 1,610 s each on 4 vCPUs (AMD EPYC, Intel Xeon).", "relaxations with a learned potential, and not DFT, 2 runs (168 atoms): 4 to 6 s each on one shared H100.", "r²SCAN relaxation and single point, in our DFT code, 4 runs (168 atoms): 299 to 564 s each on 8 vCPUs (AMD EPYC, Intel Xeon).", "single points in HSE06, DD-PBE0, HISS, with the search for lower states, in our DFT code, 4 runs (168 atoms): 38 to 89 s each on one H100.", "HSE06 relaxation and single point, in our DFT code, 4 runs (168 atoms): 25 to 42 s each on one H100.", "r²SCAN force constants by finite differences, in our DFT code, 3 runs (168 atoms): 164 to 484 s each on 8 vCPUs (AMD EPYC).", "the molecule N₂ in each method, with its modes, in our DFT code (2 atoms): 212 s on 8 vCPUs (Intel Xeon).", "the molecule O₂ in each method, in our DFT code (2 atoms): 43 s on one H200.", "single points in r²SCAN, HSE06, DD-PBE0, HISS, with the search for lower states, in our DFT code (168 atoms): 124 s on one H100.", "single points in HSE06, with the search for lower states, in our DFT code (168 atoms): 37 s on one H100."]}